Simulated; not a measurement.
{"formula": "SrCuTeF", "space_group": "P4/nmm", "property": "surface energy and band edges", "of": {"face": "(1 0 2)", "termination": "CuF, with Te at 0.48 Å beneath it as cut"}, "method": {"name": "r²SCAN on a slab, with HSE06 for the band edges that are marked so", "program": "dft", "known_error": "In our tests on ten faces, ionisation energies were on average 0.4 eV off in HSE06 and 0.8 in r²SCAN, and up to 1.1 and 1.7 too low (MgO), and seven faces' affinities 0.3 and 0.4 eV off on average, and up to 0.9 and 1.2; the surface energy is untested."}, "notes": ["The band edges are the crystal's own, and leave out the face's states in the gap.", "The cut breaks 7.5 Sr–Te (3.43 Å), 3.8 Cu–Cu (3.00 Å), 3.8 Cu–Te (2.66 Å) and 3.8 Sr–F (2.51 Å) bonds per nm², for the two new faces together.", "The Cu–Cu pairs were taken for bonds by their distances alone. Here those atoms are at most weakly bonded to each other, so those pairs are better read as contacts.", "The slab is bare and stoichiometric. A learned potential (PET-OMat) chose its cut and starting positions, from which r²SCAN relaxed it, with its middle held. A reconstruction may have been missed.", "The remaining notes are on the crystal's structure and ground state.", "r²SCAN puts Cu's and Ag's filled d levels too high, so such a compound's gap is typically 0.6 to 1.1 eV too narrow, and can close.", "With spin–orbit coupling a gap in r²SCAN is usually too narrow, so it needn't be nearer the real one than the gap without."], "values": {"surface_energy_J_per_m2": 0.37, "ionisation_energy_eV": 3.81, "electron_affinity_eV": 1.96, "ionisation_energy_hse06_eV": 4.27, "electron_affinity_hse06_eV": 1.73, "gap_at_face_eV": 1.33, "filled_surface_states_above_valence_top_eV": 0.35, "empty_surface_states_below_conduction_bottom_eV": 0.17, "tensile_surface_stress_averaged_over_directions_N_per_m": 0.7, "outer_atoms_move_out_from_slab_middle_A": {"Cu": -0.72, "F": -0.11}}, "structure": {"origin_choice": 2, "cell": {"a": 4.24, "c": 9.206}, "sites": [["Sr", "2c", 0.25, 0.25, 0.3542], ["Cu", "2a", 0.75, 0.25, 0], ["Te", "2c", 0.25, 0.25, 0.8262], ["F", "2b", 0.75, 0.25, 0.5]], "relaxed_in": "r²SCAN", "starting_structure": "a calculated one from the Materials Project", "slab": {"atoms": 48, "thickness_A": 18.7, "surface_cell": {"a": 4.24, "b": 12.52, "gamma": 90.0}}}, "ground_state": {"method": "r²SCAN", "program": "dft", "energy_above_hull_meV_per_atom": 11, "magnetic_order": "none"}, "notes_on_the_results": {"notes": ["Relaxing forms new Cu–Cu bonds of 2.75 Å in place of severed ones.", "The values leave out spin–orbit coupling, which takes the crystal's gap from 1.84 to 1.69 eV, and can move both band edges."]}, "run_times": {"this_property": ["The learned potential PET-OMat, first guess at the structure, which DFT may not use (8 atoms): 11 s on 4 vCPUs (AMD EPYC).", "The learned potential PET-OMat, screening and relaxations of candidate slabs, 3 runs (at most 128 atoms): from 45 s (1 face) to 3.8 min (12 faces) on 16 vCPUs (AMD EPYC), summing to 5.4 min.", "r²SCAN relaxation in a fixed cell, 8 runs (8 k-points, cell with vacuum): from 21 s (24 atoms, 4 steps) to 46 s (40 atoms, 7 steps) on 16 vCPUs (AMD EPYC), summing to 4.3 min.", "r²SCAN single point, 11 runs: from 10 s (8 atoms, 80 k-points) to 52 s (32 atoms, 10 k-points, cell with vacuum) on 4 vCPUs (AMD EPYC), summing to 4.9 min.", "r²SCAN single point, 4 runs (cell with vacuum): from 16 s (40 atoms, 15 k-points) to 32 s (40 atoms, 10 k-points) on 16 vCPUs (AMD EPYC), summing to 91 s.", "r²SCAN single point with band energies, 4 runs (bands at 21 k-points, cell with vacuum): from 45 s to 63 s (both of those: 40 atoms, 10 k-points) on 16 vCPUs (AMD EPYC), summing to 3.5 min.", "r²SCAN single point with band energies, 2 runs (8 atoms, bands at 1 k-point): 8 s (64 k-points) and 8 s (75 k-points) on 4 vCPUs (AMD EPYC).", "HSE06 single point (8 atoms, 64 k-points): 8 s on 16 vCPUs (AMD EPYC).", "HSE06 single point, 4 runs (cell with vacuum): from 4.8 min (24 atoms, 6 k-points) to 6.5 min (32 atoms, 3 k-points) on 16 vCPUs (AMD EPYC), summing to 22 min.", "Together these used 10 vCPU-hours.", "These runs were for 4 cuts of its faces together."]}}